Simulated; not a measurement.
{"material": "Nb₃Sn on O-terminated diamond(110)", "family": "contacts to diamond", "design": {"semiconductor": "diamond", "face": "(110)", "contact": "Nb3Sn", "termination": "O"}, "name": "Nb₃Sn on O-terminated diamond(110)", "semiconductor": "diamond", "semiconductor_face": "(110)", "contact": "Nb3Sn", "contact_structure": "relaxed from COD 1523423", "contact_space_group": "Pm-3n", "spin": "none, so any magnetic order is left out", "terminating_element": "O", "segregated_element": null, "method": "Periodic cells of alternating semiconductor and contact, each with two interfaces and its own orientation of the contact, which takes the strain. The learned potential PET-MAD chose each cell's endings and arrangement. Our DFT code then relaxed all but the semiconductor's middle in r²SCAN (PAW, 480 eV). A barrier joins r²SCAN's Fermi level to the bulk's HSE06 band edges through the electrostatic potential in that middle, with spin–orbit coupling in the valence edge. It and the interface energy are means of the cell's two interfaces. The interface energy is against the bulk semiconductor and the strained contact, whose strain energy is the learned potential's, at the chemical potentials given, which are in the middle of any range that is left free, and against the pure element for any added atoms. That with no reservoir has each cell at the potentials that favour it least, of those that the two crystals allow. A relaxation has settled once its forces are under 0.12 eV/Å and the next step promises under 0.03 eV, or once they are under 0.35 eV/Å and two steps have gained under 0.03 eV.", "check_against_measurements": {"summary": "This method failed its comparison with measurements on such contacts. Against published hole barriers of 38 contacts on bare or terminated diamond, it was 0.62 eV off (root mean square), and 0.31 eV too high on average. The difference between two contacts or terminations was 0.66 eV off, which ties with the 0.67 eV of predicting none. Compounds and interface energies are unchecked. That comparison came before terminated faces were made to keep their order, and a rerun of most of those cases was no better. The calculated gap is 5.30 eV, against a measured 5.47 (as quoted by Baumann and Nemanich, Journal of Applied Physics 83, 2072, 1998). So these values are this method's, and aren't known to be a real contact's.", "properties": {}}, "notes": ["with one cell, the barrier is that of the arrangement found, and another search could give a different one", "the interface energy includes the added atoms' binding, against their own gas or crystal, so it can be negative", "every interface is clean and at 0 K; the search lets the outer 3 to 4 Å of each crystal mix, which for a reactive metal can take up most or all of the contact, as that may be only 11 Å thick", "the search is short and can miss the lowest arrangement, and the barriers have no image lowering or band bending", "the k-mesh is shifted to leave out the zone's centre, so states at a band's very edge aren't sampled; a negative barrier means that the Fermi level lies in the band, and its size is rough", "VASP supplied the band edges' small steps from the k-mesh to the true extrema, and the spin–orbit shift", "each face has one terminating atom for each of its outer atoms, and the search favoured arrangements that keep that layer on it under the contact"], "electron_barrier_eV": 3.69, "hole_barrier_eV": 1.61, "hse06_band_gap_eV": 5.3, "interface_energy_J_per_m2": -3.08, "interface_energy_with_no_reservoir_J_per_m2": -3.0, "values_are": "means over the cells", "cells_without_a_result": 0, "barrier_standard_error_eV": 0.52, "barrier_standard_error_is": "from the 0.52 eV by which such a contact's cells usually scatter", "chemical_potentials_against_the_elements_eV": {"C": 0.0, "Nb": -0.17, "Sn": -0.51}, "cells": [{"contact_face": "(110)", "contact_strains_percent": [-5.1, -5.1], "area_angstrom2": 35.9, "formula": "C120Nb20O16Sn6", "electron_barrier_eV": 3.69, "hole_barrier_eV": 1.61, "interface_energy_J_per_m2": -3.08, "k_mesh": [6, 4, 1], "largest_force_eV_per_angstrom": 0.251, "relaxation_settled": true, "thickest_mixed_layer_angstrom": 0.0, "contact_atoms": 26, "contact_atoms_over_3.6_angstrom_from_the_semiconductors": 18, "structure_from_the_learned_potential": {"lattice_angstrom": [[5.035, 0.0, 0.0], [0.0, 7.121, 0.0], [-1.262, 1.261, 34.309]], "species": ["Nb", "Nb", "Sn", "Sn", "Nb", "Nb", "Nb", "Nb", "O", "O", "O", "O", "O", "O", "O", "O", "C", "C", "C", "C", "C", "C", "C", "C", "C", "C", "C", "C", "C", "C", "C", "C", "C", "C", "C", "C", "C", "C", "C", "C", "C", "C", "C", "C", "C", "C", "C", "C", "C", "C", "C", "C", "C", "C", "C", "C", "C", "C", "C", "C", "C", "C", "C", "C", "C", "C", "C", "C", "C", "C", "C", "C", "C", "C", "C", "C", "C", "C", "C", "C", "C", "C", "C", "C", "C", "C", "C", "C", "C", "C", "C", "C", "C", "C", "C", "C", "C", "C", "C", "C", "C", "C", "C", "C", "C", "C", "C", "C", "C", "C", "C", "C", "C", "C", "C", "C", "C", "C", "C", "C", "C", "C", "C", "C", "C", "C", "C", "C", "C", "C", "C", "C", "C", "C", "C", "C", "O", "O", "O", "O", "O", "O", "O", "O", "Nb", "Nb", "Nb", "Nb", "Sn", "Sn", "Nb", "Nb", "Nb", "Nb", "Nb", "Nb", "Sn", "Sn", "Nb", "Nb", "Nb", "Nb"], "cartesian_positions_angstrom": [[5.029, 4.283, -14.845], [2.514, 2.46, -14.837], [5.03, 1.45, -13.859], [2.512, 5.315, -13.859], [5.032, 6.051, -12.319], [2.513, 0.709, -12.213], [1.255, 3.37, -11.94], [3.773, 3.371, -11.938], [1.25, 5.148, -10.985], [3.785, 5.146, -10.982], [1.255, 1.647, -10.869], [3.767, 1.644, -10.868], [-0.005, 6.992, -10.566], [2.515, 6.956, -10.543], [5.034, 3.472, -10.35], [2.513, 3.502, -10.339], [1.252, 5.399, -9.502], [3.779, 5.398, -9.5], [5.032, 6.251, -9.434], [2.516, 6.237, -9.423], [3.765, 1.837, -9.43], [1.265, 1.836, -9.432], [2.515, 2.673, -9.29], [-0.002, 2.656, -9.296], [3.773, 0.864, -8.223], [1.259, 0.864, -8.218], [3.775, 4.442, -8.207], [1.252, 4.441, -8.208], [5.033, 7.121, -8.185], [2.516, 7.117, -8.18], [2.515, 3.571, -8.112], [5.031, 3.565, -8.116], [3.777, 5.35, -6.938], [1.257, 1.779, -6.927], [1.256, 5.349, -6.942], [3.774, 1.775, -6.926], [2.515, 6.232, -6.927], [-0.0, 6.236, -6.927], [2.517, 2.672, -6.888], [5.033, 2.668, -6.891], [1.258, 0.885, -5.669], [3.774, 0.88, -5.669], [3.775, 4.448, -5.668], [2.516, -0.004, -5.666], [5.035, -0.003, -5.662], [1.258, 4.451, -5.67], [5.035, 3.559, -5.648], [2.516, 3.559, -5.645], [2.518, 6.23, -4.406], [3.777, 5.341, -4.41], [3.776, 1.777, -4.409], [5.035, 6.23, -4.403], [1.258, 1.78, -4.404], [2.518, 2.67, -4.396], [1.257, 5.342, -4.408], [-0.002, 2.671, -4.397], [0.0, 0.0, -3.147], [3.777, 4.451, -3.147], [0.0, 3.561, -3.147], [3.777, 0.89, -3.147], [2.518, 0.0, -3.147], [1.259, 4.451, -3.147], [2.518, 3.561, -3.147], [1.259, 0.89, -3.147], [1.259, 1.78, -1.888], [0.0, 6.231, -1.888], [1.259, 5.341, -1.888], [0.0, 2.67, -1.888], [3.777, 1.78, -1.888], [2.518, 6.231, -1.888], [3.777, 5.341, -1.888], [2.518, 2.67, -1.888], [2.518, 3.561, -0.629], [1.259, 0.89, -0.629], [2.518, 0.0, -0.629], [1.259, 4.451, -0.629], [0.0, 3.561, -0.629], [3.777, 0.89, -0.629], [0.0, 0.0, -0.629], [3.777, 4.451, -0.629], [3.777, 5.341, 0.629], [2.518, 2.67, 0.629], [3.777, 1.78, 0.629], [2.518, 6.231, 0.629], [1.259, 5.341, 0.629], [0.0, 2.67, 0.629], [1.259, 1.78, 0.629], [0.0, 6.231, 0.629], [0.0, 0.0, 1.888], [3.777, 4.451, 1.888], [0.0, 3.561, 1.888], [3.777, 0.89, 1.888], [2.518, 0.0, 1.888], [1.259, 4.451, 1.888], [2.518, 3.561, 1.888], [1.259, 0.89, 1.888], [1.259, 1.78, 3.147], [0.0, 6.231, 3.147], [1.259, 5.341, 3.147], [0.0, 2.67, 3.147], [3.777, 1.78, 3.147], [2.518, 6.231, 3.147], [3.777, 5.341, 3.147], [2.518, 2.67, 3.147], [3.776, 0.888, 4.389], [1.259, 0.888, 4.389], [1.262, 4.451, 4.4], [5.036, -0.001, 4.41], [2.518, -0.003, 4.413], [5.037, 3.564, 4.413], [2.518, 3.559, 4.415], [3.776, 4.45, 4.405], [3.779, 1.77, 5.635], [1.259, 1.772, 5.632], [1.26, 5.334, 5.662], [-0.0, 2.664, 5.667], [2.52, 2.66, 5.669], [3.782, 5.33, 5.667], [2.523, 6.21, 5.68], [0.0, 6.215, 5.677], [1.262, 0.878, 6.859], [3.776, 0.885, 6.866], [1.26, 4.457, 6.923], [3.777, 4.446, 6.928], [2.523, 0.006, 6.943], [5.034, 0.009, 6.941], [0.005, 3.587, 6.954], [2.516, 3.586, 6.956], [1.26, 1.78, 8.033], [3.78, 1.797, 8.042], [1.26, 5.338, 8.168], [0.01, 2.619, 8.171], [3.78, 5.323, 8.172], [2.51, 2.615, 8.17], [2.525, 6.174, 8.238], [5.032, 6.178, 8.241], [1.262, 0.948, 9.08], [3.781, 0.977, 9.091], [1.259, 4.609, 9.283], [3.782, 4.579, 9.301], [2.515, 2.799, 9.612], [5.039, 2.802, 9.614], [2.528, 6.419, 9.722], [5.035, 6.42, 9.726], [5.035, 1.075, 10.676], [2.52, 1.075, 10.676], [1.257, 3.748, 10.969], [3.776, 5.508, 11.06], [3.771, 2.992, 12.595], [1.255, 6.272, 12.598], [1.251, 1.996, 13.574], [3.772, 0.171, 13.584], [5.032, 4.633, 14.62], [2.515, 4.634, 14.62], [1.256, 0.172, 15.446], [3.771, 1.98, 15.443], [3.774, 6.412, 16.516], [1.255, 2.857, 16.52], [1.254, 5.538, 17.6], [3.773, 3.733, 17.608], [5.028, 1.074, 18.409], [2.513, 1.072, 18.411]]}, "structure_relaxed_in_r2scan": {"lattice_angstrom": [[5.035, 0.0, 0.0], [0.0, 7.121, 0.0], [-1.26, 1.149, 34.203]], "species": ["Nb", "Nb", "Sn", "Sn", "Nb", "Nb", "Nb", "Nb", "O", "O", "O", "O", "O", "O", "O", "O", "C", "C", "C", "C", "C", "C", "C", "C", "C", "C", "C", "C", "C", "C", "C", "C", "C", "C", "C", "C", "C", "C", "C", "C", "C", "C", "C", "C", "C", "C", "C", "C", "C", "C", "C", "C", "C", "C", "C", "C", "C", "C", "C", "C", "C", "C", "C", "C", "C", "C", "C", "C", "C", "C", "C", "C", "C", "C", "C", "C", "C", "C", "C", "C", "C", "C", "C", "C", "C", "C", "C", "C", "C", "C", "C", "C", "C", "C", "C", "C", "C", "C", "C", "C", "C", "C", "C", "C", "C", "C", "C", "C", "C", "C", "C", "C", "C", "C", "C", "C", "C", "C", "C", "C", "C", "C", "C", "C", "C", "C", "C", "C", "C", "C", "C", "C", "C", "C", "C", "C", "O", "O", "O", "O", "O", "O", "O", "O", "Nb", "Nb", "Nb", "Nb", "Sn", "Sn", "Nb", "Nb", "Nb", "Nb", "Nb", "Nb", "Sn", "Sn", "Nb", "Nb", "Nb", "Nb"], "cartesian_positions_angstrom": [[5.036, 4.344, -14.817], [2.518, 2.504, -14.809], [5.036, 1.531, -13.781], [2.518, 5.322, -13.797], [5.036, 6.096, -12.257], [2.518, 0.778, -12.256], [1.256, 3.433, -11.936], [3.78, 3.433, -11.936], [1.253, 5.204, -10.964], [3.783, 5.204, -10.964], [1.244, 1.676, -10.949], [3.792, 1.675, -10.949], [-0.001, 7.045, -10.478], [2.518, 7.068, -10.446], [5.036, 3.512, -10.344], [2.518, 3.518, -10.34], [1.256, 5.407, -9.485], [3.777, 5.407, -9.485], [5.035, 6.257, -9.4], [2.517, 6.258, -9.412], [3.773, 1.824, -9.45], [1.263, 1.828, -9.451], [2.519, 2.658, -9.317], [-0.001, 2.651, -9.321], [3.774, 0.86, -8.219], [1.262, 0.861, -8.222], [3.777, 4.434, -8.219], [1.258, 4.436, -8.218], [5.036, 7.12, -8.162], [2.518, 7.111, -8.158], [2.517, 3.56, -8.127], [5.036, 3.556, -8.128], [3.778, 5.34, -6.939], [1.26, 1.776, -6.937], [1.257, 5.342, -6.938], [3.777, 1.777, -6.935], [2.518, 6.226, -6.918], [-0.001, 6.23, -6.918], [2.518, 2.669, -6.898], [5.037, 2.667, -6.898], [1.259, 0.884, -5.671], [3.775, 0.887, -5.668], [3.778, 4.445, -5.666], [2.518, -0.006, -5.664], [5.034, -0.003, -5.663], [1.258, 4.445, -5.667], [5.036, 3.553, -5.652], [2.519, 3.555, -5.654], [2.517, 6.232, -4.406], [3.777, 5.344, -4.409], [3.774, 1.782, -4.407], [5.036, 6.232, -4.406], [1.26, 1.778, -4.41], [2.515, 2.672, -4.4], [1.258, 5.343, -4.41], [0.0, 2.667, -4.399], [0.0, 0.0, -3.147], [3.777, 4.451, -3.147], [0.0, 3.561, -3.147], [3.777, 0.89, -3.147], [2.518, 0.0, -3.147], [1.259, 4.451, -3.147], [2.518, 3.561, -3.147], [1.259, 0.89, -3.147], [1.259, 1.78, -1.888], [0.0, 6.231, -1.888], [1.259, 5.341, -1.888], [0.0, 2.67, -1.888], [3.777, 1.78, -1.888], [2.518, 6.231, -1.888], [3.777, 5.341, -1.888], [2.518, 2.67, -1.888], [2.518, 3.561, -0.629], [1.259, 0.89, -0.629], [2.518, 0.0, -0.629], [1.259, 4.451, -0.629], [0.0, 3.561, -0.629], [3.777, 0.89, -0.629], [0.0, 0.0, -0.629], [3.777, 4.451, -0.629], [3.777, 5.341, 0.629], [2.518, 2.67, 0.629], [3.777, 1.78, 0.629], [2.518, 6.231, 0.629], [1.259, 5.341, 0.629], [0.0, 2.67, 0.629], [1.259, 1.78, 0.629], [0.0, 6.231, 0.629], [0.0, 0.0, 1.888], [3.777, 4.451, 1.888], [0.0, 3.561, 1.888], [3.777, 0.89, 1.888], [2.518, 0.0, 1.888], [1.259, 4.451, 1.888], [2.518, 3.561, 1.888], [1.259, 0.89, 1.888], [1.259, 1.78, 3.147], [0.0, 6.231, 3.147], [1.259, 5.341, 3.147], [0.0, 2.67, 3.147], [3.777, 1.78, 3.147], [2.518, 6.231, 3.147], [3.777, 5.341, 3.147], [2.518, 2.67, 3.147], [3.779, 0.888, 4.392], [1.26, 0.891, 4.394], [1.259, 4.458, 4.407], [5.038, 0.002, 4.411], [2.518, 0.004, 4.41], [5.039, 3.564, 4.413], [2.516, 3.567, 4.411], [3.779, 4.45, 4.402], [3.778, 1.78, 5.633], [1.261, 1.776, 5.639], [1.26, 5.344, 5.663], [0.003, 2.667, 5.676], [2.518, 2.668, 5.674], [3.777, 5.337, 5.658], [2.522, 6.227, 5.681], [-0.002, 6.225, 5.682], [1.26, 0.889, 6.871], [3.778, 0.895, 6.866], [1.258, 4.452, 6.899], [3.776, 4.449, 6.903], [2.521, 0.014, 6.963], [5.035, 0.013, 6.963], [0.0, 3.585, 6.961], [2.516, 3.586, 6.959], [1.259, 1.792, 8.062], [3.776, 1.802, 8.059], [1.259, 5.305, 8.153], [0.005, 2.625, 8.194], [3.777, 5.307, 8.145], [2.513, 2.626, 8.194], [2.519, 6.157, 8.228], [5.034, 6.158, 8.229], [1.258, 0.931, 9.085], [3.776, 0.946, 9.087], [1.258, 4.496, 9.188], [3.778, 4.519, 9.222], [2.531, 2.774, 9.692], [5.021, 2.775, 9.693], [2.522, 6.367, 9.708], [5.031, 6.366, 9.708], [5.032, 1.017, 10.679], [2.52, 1.017, 10.679], [1.259, 3.671, 11.004], [3.776, 5.472, 11.0], [3.776, 2.917, 12.524], [1.259, 6.251, 12.539], [1.259, 1.947, 13.548], [3.776, 0.105, 13.555], [5.038, 4.581, 14.552], [2.514, 4.581, 14.552], [1.258, 0.098, 15.343], [3.776, 1.938, 15.345], [3.776, 6.36, 16.47], [1.258, 2.801, 16.471], [1.258, 5.503, 17.601], [3.776, 3.662, 17.6], [5.039, 1.018, 18.388], [2.513, 1.018, 18.388]]}}], "notes_on_the_results": {"notes": ["the search could add or remove atoms at the chemical potentials given, as if from a reservoir, and the interface energy includes what that gained; had the two crystals been their only source, with pure elements left over, the same cells would give −3.00 J/m², or less if those elements reacted in turn"]}, "run_times": ["structure search with the learned potential PET-MAD, 3 runs (162 to 254 atoms): 1,553 to 1,757 s each on 16 vCPUs (AMD EPYC).", "r²SCAN relaxation in our DFT code (162 atoms): 581 s on 16 vCPUs (Intel Xeon).", "r²SCAN single point in our DFT code (162 atoms): 618 s on 16 vCPUs (Intel Xeon)."]}